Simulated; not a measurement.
{"step": "CH3C(O)O* + O* → CH2C(O)O* + OH*", "face": "Ru(10-15)", "about": "Part of a network of reactions for the thermal atomic layer deposition of Ru on itself. The slab was cut from the crystal at rev-vdW-DF2's lattice (a = 2.711, c = 4.276 Å), and is 7.2 Å thick, with its lowest 50% of atoms held. It has narrow (0001) terraces, between steps of both close-packed sorts. In rev-vdW-DF2's tests of this slab with Cl, CO and an adatom, a finer k-mesh than the energies' moved an energy of adsorption by up to 0.01 eV (0.6%), a wider cell (where the site was the same) by 0.01 eV (0.6%), and more held layers by 0.13 eV (7.0%), where the percentages are of those energies' mean size.", "method": "Plane-wave PAW DFT in our DFT code. rev-vdW-DF2 made the structures and vibrations, from starts that learned potentials proposed, and r²SCAN+rVV10, optB88-vdW and RPBE are single points on those structures. optB88-vdW is close kin to rev-vdW-DF2, so their agreement shows little, and RPBE has no dispersion, so it binds large fragments too weakly. A star marks what is adsorbed. Each fragment is alone in its cell on a clean face, where a film that grows is crowded and rough. Energies are electronic, with no zero-point energy unless they say so. The slab is Ru80, with its lowest 40 atoms held, in a cell of 1.35 nm² by 25 Å, with a dipole correction. Its k-mesh is 2×2 shifted for structures and 3×3 for energies, which are extrapolated from a Gaussian smearing of 0.2 eV. Each energy had a search for lower electronic states. rev-vdW-DF2's also tested for a magnet, and the other methods have spin only where it found one. Wavenumbers are with the slab held still, so by the reduced mass the stretch of a bond to one of its atoms is too low, by up to about half where that atom is much the lighter. Reactants and products are each at their lowest found, and apart, from runs that aren't among those timed here. Atoms count as bonded within 1.22 times the sum of their covalent radii plus 0.1 Å, and hollows of different stacking aren't told apart.", "search": "The learned potential PET-MAD began 18 scans and 40 guesses with the bonds half made, and refined the lowest, which it also tried at 24 other places. Another learned potential climbed from 32 copies of the lowest tops. DFT tried 4 of the lowest paths, and a lower one may exist. Moves between sites and conformers are taken to be faster than the step. One calculator jumped between all these structures, which is the likely cause of any warning on its trajectory's energy.", "known_errors": ["Against 15 barriers of small molecules on Ru, Rh, Ir and NiAl, derived from measurements (three are those of functionals that match molecular beams, one of them RPBE), the mean absolute error was 0.41 eV (46% of the mean size) in rev-vdW-DF2, 0.50 (55%) in r²SCAN+rVV10, 0.35 (39%) in optB88-vdW and 0.16 (18%) in RPBE. On average rev-vdW-DF2 put the 7 from the gas 0.56 eV (77%) too low, the 5 splittings on the surface 0.29 eV (31%) too low and the 3 recombinations 0.28 eV (22%) too high. In rev-vdW-DF2, 29 differences between them of over 0.2 eV (0.87 on average) were 58% off, and 86% had the right sign. So rev-vdW-DF2 missed our pass mark (0.2 eV and 25%, with differences under 50% off and 85% right in sign). RPBE met it. Trends between faces are barely tested. No measured case had a halogen, a precursor or a large ligand, or was on Mo or a silicide.", "A random 162 steps were searched again on PET-MAD alone, about three times as hard and from another seed. In rev-vdW-DF2 its top was over 0.1 eV lower (about 14% of a typical barrier) in 24, and that much higher in 11. Only 10 of the lower ones were converged saddles that lead to the products, and those were at most 0.5 eV lower.", "As a test of the program alone, VASP made r²SCAN+rVV10 single points on the same structures for 1099 steps of smaller fragments without spin. Its barriers differed from our DFT code's by a mean 0.004 eV (0.6% of their mean size), and by at most 0.03."], "outcome": "The top is a saddle that was converged on DFT's forces, with a negative curvature along its mode. DFT relaxations from its two sides gave the structures before and after it. Those could stop at 0.05 eV/Å, so either may be a shelf and no true minimum.", "top_above_the_reactants_eV": {"rev-vdW-DF2": 1.84, "r²SCAN+rVV10": 1.87, "optB88-vdW": 1.85, "RPBE": 2.26, "range": "0.42 eV, 21% of their mean size (0.03 eV without RPBE)"}, "reaction_energy_eV": {"rev-vdW-DF2": 0.55, "r²SCAN+rVV10": 0.49, "optB88-vdW": 0.62, "RPBE": 0.95, "range": "0.46 eV, 70% of their mean size (0.13 eV without RPBE)", "signs": "agree"}, "rates": {"about": "By transition-state theory, at kT/h over the highest in free energy of the top and the two sides, with no tunnelling, diffusion or count of equivalent paths. Where two fragments meet, a constant is per site, and is to be multiplied by both coverages. The adsorbate's atoms vibrate harmonically on a rigid slab, with imaginary modes and those under 50 cm⁻¹ raised to that, which understates the entropy of what is loosely bound.", "°C": [200, 300, 400], "forward": {"rev-vdW-DF2_zero_point_change_to_the_top_eV": -0.15, "rev-vdW-DF2_prefactor_over_the_top_at_300_°C_per_s": "3.2e+11", "log10_rate_constant_per_s": {"rev-vdW-DF2": [-6.5, -3.3, -1.1], "r²SCAN+rVV10": [-6.7, -3.6, -1.3], "optB88-vdW": [-6.6, -3.5, -1.2], "RPBE": [-11.0, -7.0, -4.3], "range": [4.5, 3.7, 3.2], "range_without_RPBE": [0.2, 0.3, 0.2]}}, "backward": {"rev-vdW-DF2_zero_point_change_to_the_top_eV": -0.12, "rev-vdW-DF2_prefactor_over_the_top_at_300_°C_per_s": "4.9e+12", "log10_rate_constant_per_s": {"rev-vdW-DF2": [0.3, 2.4, 4.0], "r²SCAN+rVV10": [-0.6, 1.7, 3.4], "optB88-vdW": [0.9, 2.9, 4.4], "RPBE": [0.0, 2.2, 3.8], "range": [1.5, 1.2, 1.0], "range_without_RPBE": [1.5, 1.2, 1.0]}}}, "in_rev-vdW-DF2": {"apart": {"CH3C(O)O*": "O to 1 Ru (×2)", "O*": "O to 2 Ru", "CH2C(O)O*": "C to 1 Ru; O to 1 Ru (×2)", "OH*": "O to 2 Ru"}, "along_the_path": {"before": {"eV_against_the_top_on_the_structures_mesh": -1.8, "parting_C1–H4_Å": 1.1, "forming_H4–O8_Å": 6.4, "bonded": "O to 1 Ru (×2); O to 2 Ru"}, "top": {"eV_against_the_top_on_the_structures_mesh": 0.0, "parting_C1–H4_Å": 1.63, "forming_H4–O8_Å": 1.11, "bonded": "O to 1 Ru; O to 2 Ru (×2)"}, "after": {"eV_against_the_top_on_the_structures_mesh": -0.08, "parting_C1–H4_Å": 2.34, "forming_H4–O8_Å": 0.99, "bonded": "O to 1 Ru; O to 2 Ru (×2)"}}, "at_the_top": {"bonds_to_the_slab_Å": {"O6–Ru(s)": [2.03], "O7–Ru(s)": [2.17, 2.27], "O8–Ru(s)": [2.0, 2.02]}, "own_bonds_Å": {"C1–H2": 1.09, "C1–H3": 1.09, "C1–C5": 1.4, "C5–O6": 1.31, "C5–O7": 1.35, "H4–O8": 1.11}, "bader_charge_e": -1.49, "bader_charges_e": {"C1": -0.14, "H2": 0.04, "H3": 0.04, "H4": 0.5, "C5": 1.21, "O6": -1.09, "O7": -1.07, "O8": -1.0}, "work_function_eV": {"clean": 4.87, "with_it": 5.01}, "d_band_centre_of_the_bonded_atoms_when_clean_eV": -1.38, "largest_move_of_a_slab_atom_Å": 0.12, "wavenumbers_cm-1": "606i 101 123 164 185 259 286 328 446 510 519 632 645 693 913 980 1070 1084 1185 1206 1376 1535 3039 3132", "structure_Å": "C1 0.00 0.00 2.66; H2 0.63 -0.81 3.03; H3 -0.18 0.84 3.34; H4 1.26 0.57 1.79; C5 -1.07 -0.38 1.84; O6 -2.15 0.34 1.68; O7 -0.98 -1.52 1.13; O8 2.25 0.82 1.37; Ru(s) -3.04 0.32 -0.14; Ru(s) -0.74 -0.86 -0.92; Ru(s) -2.67 -2.38 -0.13; Ru(s) 2.64 2.32 0.07; Ru(s) 2.97 -0.51 0.06"}}, "run_times": ["a search for a fragment's poses with the learned potential PET-MAD (87 atoms): 515 s on 16 vCPUs (Intel Xeon).", "a search for a step's saddles with the learned potential PET-MAD (88 atoms): 1,425 s on 16 vCPUs (Intel Xeon).", "rev-vdW-DF2 search for a saddle and its ends in our DFT code, with the learned potential PET-MAD choosing the steps, 2 runs (88 atoms): 565 to 1,856 s each on 16 vCPUs (AMD EPYC, Intel Xeon).", "rev-vdW-DF2 relaxation of a slab in our DFT code (80 atoms): 45 s on 16 vCPUs (AMD EPYC).", "rev-vdW-DF2 single point on a slab in our DFT code, with a search for lower electronic states, 3 runs (80 to 88 atoms): 31 to 1,187 s each on 16 vCPUs (AMD EPYC, Intel Xeon).", "r²SCAN+rVV10 single point on a slab in our DFT code, with a search for lower electronic states, 2 runs (80 to 88 atoms): 170 to 306 s each on 16 vCPUs (AMD EPYC).", "optB88-vdW single point on a slab in our DFT code, with a search for lower electronic states, 2 runs (80 to 88 atoms): 45 to 87 s each on 16 vCPUs (AMD EPYC).", "RPBE single point on a slab in our DFT code, with a search for lower electronic states, 2 runs (80 to 88 atoms): 39 to 90 s each on 16 vCPUs (AMD EPYC).", "searches for saddles and their ends with a learned potential, and not DFT (88 atoms): 28 s on one shared H100.", "rev-vdW-DF2 force constants of an adsorbate by finite differences in our DFT code, 2 runs (88 atoms): 643 to 1,377 s each on 16 vCPUs (AMD EPYC, Intel Xeon)."]}